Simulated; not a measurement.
{"formula": "LiPdCl4", "space_group": "P-1", "property": "relaxed structure and formation energy", "method": {"name": "r²SCAN+rVV10", "program": "dft", "known_error": "On layered crystals in our tests, it missed measured formation enthalpies by 0.08 eV per atom and volumes by 1.9% on average. Its competing phases and elements may have used any of our builds. Put on one zero, their energies agreed within 0.13 meV per atom in nine of ten, but about one magnetic run in fifty ended in another state."}, "notes": ["A learned potential took the relaxation's first steps, and DFT finished it. No distortion of lower symmetry was looked for, except any that an order of spins or orbitals brings, so the crystal may be unstable against one.", "The hull is built from a list of measured and predicted phases of these elements, in the same method. Most of those were relaxed by a learned potential and then loosely by DFT, which in a few left the potential's cell as it was.", "In our tests the cohesive energies of 22 transition metals missed by 0.4 eV per atom on average, and a compound carries its elements' errors in proportion.", "A label such as Cl1 counts that element's sites, in the structure's order.", "The formation energy is relative to bcc Li, fcc Pd (ferromagnetic in r²SCAN+rVV10, unlike the real metal; the moments lower that metal by about 10 meV per Pd atom) and Cl₂ molecules.", "Our list of phases has no other structure of this formula, so none was compared.", "Its gap is called direct or indirect in the zone of the magnetic cell, which is 4 times as large as the crystal's primitive cell and folds its bands.", "Without a U, the gap in r²SCAN+rVV10 of a compound with moments on an open d shell can be several times too narrow.", "r²SCAN+rVV10 can choose the wrong magnetic order, or give one to a crystal that really has none."], "structure": {"cell": {"a": 3.619, "b": 6.125, "c": 5.963, "alpha": 101.05, "beta": 104.42, "gamma": 91.13}, "sites": [["Li", "1a", 0, 0, 0], ["Pd", "1e", 0.5, 0.5, 0], ["Cl", "2i", 0.1375, 0.387, 0.2424], ["Cl", "2i", 0.3982, 0.1435, 0.7648]], "relaxed_in": "r²SCAN+rVV10", "before_relaxation": {"source": "a calculated one from the Alexandria database", "space_group": "P-1", "cell": {"a": 3.701, "b": 6.268, "c": 6.465, "alpha": 100.7, "beta": 102.11, "gamma": 91.18}, "sites": [["Li", "1a", 0, 0, 0], ["Pd", "1e", 0.5, 0.5, 0], ["Cl", "2i", 0.1238, 0.3887, 0.2224], ["Cl", "2i", 0.4186, 0.1485, 0.7881]]}}, "values": {"formation_energy_eV_per_atom": -1.143, "energy_above_hull_meV_per_atom": 20, "cohesive_energy_eV_per_atom": 3.03, "band_gap_eV": 0.88, "gap_is_direct": false, "least_direct_gap_eV": 0.91, "density_g_per_cm3": 3.38, "volume_Å3_per_atom": 20.89, "magnetic_order": "antiferromagnetic", "kind_of_order_is_decided_in_this_method": true, "net_moment_μB_per_formula_unit": 0.0, "dimensions_of_bonding": 2, "is_polar": false, "nearest_neighbours_Å": {"Pd–Cl": 2.33, "Li–Cl": 2.5}, "neighbours": {"Li": "6 Cl (4 at 2.50 and 2 at 2.55 Å) [LiCl₆ octahedron, angles 83 to 97°]", "Pd": "6 Cl (2 at 2.33, 2 at 2.36 and 2 at 2.58 Å) [PdCl₆ octahedron, uneven bonds, angles 86 to 94°]", "Cl1": "2 Pd at 2.36 and 2.58 Å and 1 Li at 2.50 Å", "Cl2": "1 Pd at 2.33 Å and 2 Li at 2.50 and 2.55 Å"}, "shortest_distances_of_other_pairs_Å": {"Li–Pd": 3.53, "Li–Li": 3.62, "Pd–Pd": 3.62}, "lowest_mixture_of_other_formulas": [{"formula": "Li2PdCl6", "space_group": "R-3", "share_of_atoms": 0.75, "formation_energy_eV_per_atom": -1.313, "structure_is_from": "our own calculations"}, {"formula": "PdCl2", "space_group": "P2_1/c", "share_of_atoms": 0.25, "formation_energy_eV_per_atom": -0.712, "structure_is_from": "the Materials Project"}], "energy_above_that_mixture_meV_per_atom": 20}, "notes_on_the_results": {"notes": ["Through its 6 Cl, Li shares edges with 2 Li and 4 Pd. Through its 6 Cl, Pd shares edges with 4 Li and 2 Pd.", "The strongest bonds, judged by their lengths, form layers, and the shortest contact between those is Cl–Cl at 3.51 Å."]}, "run_times": {"relaxation_and_ground_state": ["The learned potential PET-MAD, first guess at the structure, which DFT may not use (6 atoms): 12 s on 4 vCPUs (Intel Xeon).", "r²SCAN+rVV10 single point, 19 runs: from 6 s (6 atoms, 96 k-points, spin-polarised, light settings) to 54 s (24 atoms, 24 k-points, spin-polarised, light settings) on 4 vCPUs, summing to 5.5 min.", "r²SCAN+rVV10 single point (24 atoms, 24 k-points, spin-polarised, light settings): 13 s on 16 vCPUs (AMD EPYC).", "r²SCAN+rVV10 relaxation, 2 runs (6 atoms, spin-polarised): 7 s (384 k-points, 2 steps) and 21 s (128 k-points, 8 steps) on 16 vCPUs.", "r²SCAN+rVV10 relaxation (6 atoms, 324 k-points, spin-polarised, 2 steps): 35 s on 4 vCPUs (Intel Xeon 6975P-C).", "r²SCAN+rVV10 relaxation, 2 runs (spin-polarised, 4 steps): 4 s (12 atoms, 192 k-points) and 5 s (24 atoms, 96 k-points) on one H100 GPU.", "r²SCAN+rVV10 single point with band energies, 3 runs (24 atoms, 96 k-points, spin-polarised): from 39 s (bands at 15 k-points) to 80 s (bands at 173 k-points) on 16 vCPUs, summing to 2.7 min.", "Together these used 79 vCPU-minutes and 9 s of an H100."]}}